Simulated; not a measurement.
{"series": "added I (1/2 for each (1×1) cell), on bare fcc (110) faces of the class: metal", "what_changes": "the material, and with it the slab's cell and thickness", "about": "These values are gathered from the members' own records, and the series may have further members that aren't given here. A pair of members is compared in the methods that have both. The methods disagree on it if two put it in opposite orders, each by more than any stated margin, and it's otherwise too close to tell if one is within that margin. Signs are counted likewise. A percentage is null where the mean size is within the margin. Agreement between methods doesn't show that they're right.", "quantities": [{"quantity": "the mean energy of 1/2 I₂(g) → I(surface), in eV", "methods_and_checks": ["r²SCAN+rVV10, on the lowest structures that a search on learned potentials and DFT's relaxations found. A mean or a change counts from the starting surface. RPBE and rev-vdW-DF2 are single points on the r²SCAN+rVV10 structures and lattice, and of those only rev-vdW-DF2 has dispersion. The cell keeps the untreated lattice, so a modified layer can be strained. Energies have no zero-point, thermal or spin–orbit terms, and none is a barrier. Against measurements, r²SCAN+rVV10 overbound atoms on metals by a mean 12% of their bonds (28% for halogens), where RPBE erred by 5%, and its shifts of levels were off by 38%. Both missed our marks."], "members": [{"member": "bare Al(110), at 4.4 per nm²", "note": "The added atoms lie on the surface, and break none of its back bonds.", "r²SCAN+rVV10": -1.75, "RPBE": -1.27, "rev-vdW-DF2": -1.61}, {"member": "bare Cu(110), at 5.6 per nm²", "note": "The added atoms lie on the surface, and break none of its back bonds.", "r²SCAN+rVV10": -2.27, "RPBE": -1.33, "rev-vdW-DF2": -1.92}], "agreement": {"margin": 0.03, "all methods": {"on_each_member's_sign": {"agree": 2, "disagree": 0}, "on_each_pair's_order": {"agree": 1, "disagree": 0}}, "RPBE against r²SCAN+rVV10": {"on_each_member's_sign": {"agree": 2, "disagree": 0}, "on_each_pair's_order": {"agree": 1, "disagree": 0}, "mean_difference": 0.71, "mean_absolute_difference_as_percent_of_the_mean_size": 35.3, "mean_absolute_difference_in_changes_between_members_as_percent_of_their_mean_size": 88.5}, "rev-vdW-DF2 against r²SCAN+rVV10": {"on_each_member's_sign": {"agree": 2, "disagree": 0}, "on_each_pair's_order": {"agree": 1, "disagree": 0}, "mean_difference": 0.245, "mean_absolute_difference_as_percent_of_the_mean_size": 12.2, "mean_absolute_difference_in_changes_between_members_as_percent_of_their_mean_size": 40.4}}}, {"quantity": "the change of the work function, in eV", "methods_and_checks": ["r²SCAN+rVV10, on the lowest structures that a search on learned potentials and DFT's relaxations found. A mean or a change counts from the starting surface. RPBE and rev-vdW-DF2 are single points on the r²SCAN+rVV10 structures and lattice, and of those only rev-vdW-DF2 has dispersion. The cell keeps the untreated lattice, so a modified layer can be strained. Energies have no zero-point, thermal or spin–orbit terms, and none is a barrier. Against measurements, r²SCAN+rVV10 overbound atoms on metals by a mean 12% of their bonds (28% for halogens), where RPBE erred by 5%, and its shifts of levels were off by 38%. Both missed our marks."], "members": [{"member": "bare Al(110), at 4.4 per nm²", "r²SCAN+rVV10": 0.28, "RPBE": 0.29, "rev-vdW-DF2": 0.33}, {"member": "bare Cu(110), at 5.6 per nm²", "r²SCAN+rVV10": -0.11, "RPBE": -0.09, "rev-vdW-DF2": -0.19}], "agreement": {"margin": 0.03, "all methods": {"on_each_member's_sign": {"agree": 2, "disagree": 0}, "on_each_pair's_order": {"agree": 1, "disagree": 0}}, "RPBE against r²SCAN+rVV10": {"on_each_member's_sign": {"agree": 2, "disagree": 0}, "on_each_pair's_order": {"agree": 1, "disagree": 0}, "mean_difference": 0.015, "mean_absolute_difference_as_percent_of_the_mean_size": 7.7, "mean_absolute_difference_in_changes_between_members_as_percent_of_their_mean_size": 2.6}, "rev-vdW-DF2 against r²SCAN+rVV10": {"on_each_member's_sign": {"agree": 2, "disagree": 0}, "on_each_pair's_order": {"agree": 1, "disagree": 0}, "mean_difference": -0.015, "mean_absolute_difference_as_percent_of_the_mean_size": 33.3, "mean_absolute_difference_in_changes_between_members_as_percent_of_their_mean_size": 33.3}}}]}